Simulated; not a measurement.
{"formula": "Au", "space_group": "Fm-3m", "property": "orbital make-up of the electronic states", "method": {"name": "r²SCAN, with Löwdin's projections of the states", "program": "our DFT code", "known_error": "In our tests on 61 crystals, our DFT code and VASP agreed within 0.05 eV on a centre and 1 point on a share nine times in ten, but another choice of orbitals often changes a share by 10 to 60% of itself, and typically moves a centre by 0.1 eV, or by 0.3 for an early metal's d and 0.7 for a metal's p."}, "notes": ["Our DFT code projects the states on free atoms' orbitals, made orthogonal by Löwdin's method, and our own script averages over energy, so counts and shares are approximate.", "A shell's centre is the mean energy of the middle 80% of its filled states, over all its element's atoms, and its marks are the means around their 10% and 90% points. Its count includes its share of the bonds, so a formally empty shell has one too.", "Energies are from the Fermi level, and states are counted down to −12 eV. A shell may have gaps between its marks, so its centre is a mean and needn't be a level. Weight in a distant band can pull a mark far out, and the centre too.", "Densities of states are of both spins, and are converged to about 5%, except beside narrow peaks and in dips. Those at the Fermi level are averaged over about 0.1 eV, so beside a steep edge they take in its tail.", "These states are calculated without spin–orbit coupling, which would split Au 5d."], "caution": "Some of these results are doubtful; see the notes after them.", "values": {"filled_shells": {"Au 5d": {"electrons_per_atom": 9.8, "centre_eV": -4.28, "lower_mark_eV": -6.4, "upper_mark_eV": -2.3}}, "states_at_the_fermi_level_per_eV_per_atom": 0.27, "mean_states_per_eV_per_atom_in_ranges_from_the_fermi_level": {"−1.5 to 0 eV": 0.27, "−0.3 to 0 eV": 0.27, "0 to 0.3 eV": 0.27, "0 to 1.5 eV": 0.27}, "shares_at_the_fermi_level_percent": {"Au 5d": 32, "the rest": 68}, "states_at_the_fermi_level_per_eV_per_atom_of_its_element": {"Au 5d": 0.085}}, "structure": {"cell": {"a": 4.124}, "sites": [["Au", "4a", 0, 0, 0]], "relaxed_in": "r²SCAN", "starting_structure": "a measured one from the Crystallography Open Database"}, "ground_state": {"method": "r²SCAN", "program": "our DFT code", "energy_above_hull_meV_per_atom": 0, "magnetic_order": "none"}, "notes_on_the_results": {"notes": ["Within 1.5 eV of the Fermi level the density of states, per eV and atom and averaged over about 0.1 eV, is highest (0.27) at −0.20 eV. Within 1.5 eV of the Fermi level it is lowest (0.26) at −1.10 eV.", "The rest of the states lies in shells that aren't named, such as most elements' outer s, or in no orbital, as between the atoms. At the Fermi level it is so large that the named shells are a poor description. Most metals' empty p shells aren't projected on, so their neighbours' counts and shares take in part of that weight."]}, "run_times": {"this_property": ["Our DFT code, r²SCAN single point with density of states (1 atom, 15×15×15 k-mesh, 27×27×27 k-mesh for the density of states): 2 s on 4 vCPUs (AMD EPYC)."]}}